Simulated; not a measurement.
{"property": "XPS core-level shifts at a defect", "host": "silicon", "formula": "Si", "space_group": "Fd-3m", "defect": "B on a site of Si", "symbol": "B_Si(-1)", "charge": -1, "series": ["Core-level shifts of the host's atoms around a guest on a site of Si in silicon"], "method": "Every value is calculated by DFT, and not measured, in the plane-wave PAW program VASP 6.6.1. The cell has 216 sites, on a lattice from r²SCAN in our DFT code, with one mean-value k-point, a cutoff of 320 eV and the PAW files B_GW and Si_GW. The start is the lowest state of this charge in an earlier search of many sites, shapes and spins, in r²SCAN and HSE06. Its relaxation is in the meta-GGA r²SCAN, as a closed shell. That state's bonds, charges and core levels are used to choose at most three atoms, within 5.5 Å of the defect. On that structure, r²SCAN, the screened hybrid HSE06 and the GGA PBEsol give each one's binding energy as the difference of two total energies (ΔSCF), without and with a whole core hole. Its electron leaves the cell, the valence electrons relax, and the atoms and the other core electrons are held. The hole has no spin, and there is no spin–orbit coupling. Such an energy holds a constant of the PAW file, so only its shift is given, from a reference in the same supercell. Our own code aligns each cell with the perfect one by its far atoms' core levels, and takes out the potential of a charged defect's images, as Kumagai and Oba's point charges (Phys. Rev. B 89, 195205) in the crystal's calculated static permittivity. The warm-ups start from neutral atoms' density, which in a charged cell draws a harmless warning from VASP's mixer (BRMIX).", "definitions": "A positive shift is to a higher binding energy. It's that between two peaks of one sample, with one Fermi level, in the limit of few defects. A defect that moves the Fermi level also moves all the peaks together, which isn't counted. A charged defect's own potential is counted, with no screening by free carriers or by a nearby defect of the other sign. The initial-state part is from the Kohn–Sham core level in the ground state, and the screening part is the rest, which is negative where the electrons screen the hole better than at the reference. The final state is the one that an SCF with a closed shell reached, and there are no satellites, widths or intensities. Few atoms lie beside a dilute defect, so a shift doesn't show that its peak could be seen. A small v is a vacancy.", "lab_check": "This method missed its lab check, whose mark was a mean miss of 25%. On 36 shifts of a host's atom with one or two known bonds changed, r²SCAN's mean miss was 0.63 eV, or 56% of the measured shifts' mean size (59% in HSE06 and 52% in PBEsol). Of the 34 that were measured at 0.3 eV or more, it gave 33 the right sign and 1 almost no shift, but it gave the smaller shift of Si–H in silicon the wrong sign. All are lines of O, C, Si, Ge or As, so no metal's line was checked, and none was measured at a lone defect in a bulk crystal. They are of the same bond at a surface, at an interface or in a film, where its strain, screening and charge differ. Our shift was too large in 13 of the 14 where our defect was charged (mostly O–H), and too small in 15 of the 22 where it was neutral. On 6 shifts between two forms of a guest, mostly in heavily doped or implanted samples, r²SCAN's mean miss was 2.55 eV (89%), with every sign right. Most of that miss is from two shifts in SiO₂ between forms of opposite charge, which it made about 2.5 times too large.", "known_error": "In our tests in r²SCAN, a cell about twice as large moved 35 shifts at 16 charged defects by a mean 0.02 eV (1.5% of their mean size) and at most 0.08, and 12 shifts at 6 neutral ones by a mean 0.04 eV (6%) and at most 0.15, at a deep defect in silicon. A cutoff of 600 eV with harder PAW files for the light elements moved 20 shifts by a mean 0.01 eV (0.7%). Like atoms' core levels in the perfect cells differ by up to 0.04 eV, and mostly by under 0.01, so a shift of under 0.1 eV means little. Searching 61 defects again, with three times the random moves, found a lower state at 7 of their 183 stable charges (4%).", "notes": ["B's own line isn't given, as this defect is the reference for B's other forms in this crystal.", "With one k-point, atoms that should be alike beside a deep defect in silicon can differ in their places and shifts, and the most shifted of them is the one given. ", "In our tests on a few gas molecules, the frozen core of this PAW file for Si made Si 2p shifts about 10% larger than all-electron ΔSCF's in PySCF with bonds to F or Cl, and about 20% with bonds to O."], "lines": [{"line": "Si 2p", "atom": "Si5", "which": "the Si whose bonds the defect changes most, or one of several such, which is on or near a site of its own, 2.1 Å from the nearest part of the defect", "neighbours_in_r²SCAN": "1 B at 2.08 Å and 3 Si at 2.39 Å", "against": "the line of Si in the perfect crystal", "shift_eV": {"r²SCAN": -0.32, "HSE06": -0.32, "PBEsol": -0.29}, "agreement_between_methods": "The three methods agree on the sign. They span 0.03 eV, or 10% of their mean size.", "parts_in_r²SCAN_eV": {"initial_state": -0.33, "screening": 0.01}, "alignment_and_images_included_in_r²SCAN_eV": -0.24, "reference_sites_in_r²SCAN": [{"neighbours": "4 Si at 2.36 Å"}]}], "structure_in_r²SCAN": {"shape": "One B lies on a 4-fold site of Si, with 4 Si at 2.08 Å.", "largest_force_eV_per_Å": 0.02, "triplet_above_the_closed_shell_at_this_structure_and_k_point_eV": 1.08, "nearest_and_most_shifted_atoms": {"columns": "atom, x, y and z (Å from the defect's middle), and initial-state shift (eV; Si 2p) from its own site in the perfect crystal, or for one of the defect's own atoms from its reference", "rows": ["B1 0.000 0.000 0.000 –", "Si2 1.200 1.200 1.207 -0.32", "Si3 1.200 -1.206 -1.200 -0.32", "Si4 -1.206 1.200 -1.200 -0.32", "Si5 -1.204 -1.204 1.204 -0.33", "Si6 2.664 2.664 0.019 -0.31", "Si7 2.664 -0.018 -2.664 -0.31", "Si8 -0.018 2.664 -2.664 -0.31", "Si9 -2.667 0.013 -2.664 -0.31", "Si10 0.013 -2.667 -2.664 -0.31", "Si11 -2.667 2.664 -0.013 -0.31", "Si12 2.664 0.013 2.668 -0.31", "Si13 0.013 2.664 2.668 -0.31", "Si14 2.665 -2.667 -0.013 -0.31", "Si15 -2.666 -2.666 0.016 -0.32", "Si16 -2.667 -0.016 2.667 -0.32", "Si17 -0.016 -2.667 2.667 -0.32"]}, "primitive_cell_Å": ["0.0000 2.7221 -2.7221", "-2.7221 -2.7221 0.0000", "0.0000 2.7221 2.7221"], "supercell_matrix": [[-3, -6, -3], [-3, 0, 3], [-3, 0, -3]], "nearest_image_Å": 16.3}, "run_times": ["r²SCAN relaxation in VASP, with core levels and a triplet's single point (216 atoms): 920 s on 16 vCPUs (AMD EPYC).", "r²SCAN relaxation of the perfect cell in VASP, with core levels and Bader charges (216 atoms): 466 s on 16 vCPUs (AMD EPYC).", "r²SCAN single point in VASP, and its Bader charges in critic2 (216 atoms): 447 s on 16 vCPUs (Intel Xeon).", "r²SCAN single points without a core hole and with each, in VASP, from a semilocal warm-up, 2 runs (216 atoms): 488 to 792 s each on 16 vCPUs (AMD EPYC, Intel Xeon).", "HSE06 single point without a core hole, in VASP, from a semilocal warm-up, 2 runs (216 atoms): 886 to 1,251 s each on 16 vCPUs (AMD EPYC).", "HSE06 single point with a core hole, in VASP, from a semilocal warm-up, 2 runs (216 atoms): 870 to 967 s each on 16 vCPUs (AMD EPYC, Intel Xeon).", "PBEsol single points without a core hole and with each, in VASP, from a semilocal warm-up, 2 runs (216 atoms): 263 to 297 s each on 16 vCPUs (AMD EPYC).", "PBEsol single point without a core hole, in VASP, from a semilocal warm-up (216 atoms): 156 s on 16 vCPUs (AMD EPYC)."]}